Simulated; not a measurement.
{"formula": "Ba8Au3Si43", "space_group": "R32", "property": "Bader charges", "method": {"name": "r²SCAN, with Bader's analysis of the density", "program": "our DFT code", "known_error": "In our tests on over 100 crystals, our DFT code's and VASP's mean charges of an element differed by 0.01 e in the median, and by about 0.3 e at most, in perchlorates, where our DFT code's match a calculation with all the electrons."}, "notes": ["Sites are numbered by element in the order of the structure's list, and are given only where an element's atoms differ by 0.05 e or more.", "A Bader charge is not an oxidation state: in a salt it's usually smaller, and in an alloy it also counts how the atoms share the space.", "Our own script averages the atoms' charges, and gives any maximum of the density on a bond between two like atoms of a non-metal or metalloid to those atoms.", "Electrons between the atoms, as in an electride, count as an atom's unless the density has a maximum there.", "The values leave out spin–orbit coupling."], "structure": {"cell": {"a": 14.726, "c": 18.016}, "sites": [["Ba", "6c", 0, 0, 0.2496], ["Ba", "9d", 0.2382, 0, 0], ["Ba", "9e", 0.7381, 0, 0.5], ["Au", "9d", 0.7511, 0, 0], ["Si", "6c", 0, 0, 0.0666], ["Si", "6c", 0, 0, 0.4357], ["Si", "9e", 0.2508, 0, 0.5], ["Si", "18f", 0.021, 0.858, 0.1096], ["Si", "18f", 0.0241, 0.1649, 0.6074], ["Si", "18f", 0.0626, 0.2436, 0.1891], ["Si", "18f", 0.0625, 0.8193, 0.6861], ["Si", "18f", 0.0866, 0.5424, 0.4766], ["Si", "18f", 0.0871, 0.5437, 0.9801]], "relaxed_in": "r²SCAN", "starting_structure": "a calculated one from the Materials Project"}, "values": {"mean_charges_e": {"Ba": 1.31, "Au": -1.2, "Si": -0.16}, "charges_of_unlike_sites_e": {"Ba1": 1.21, "Ba2": 1.34, "Ba3": 1.33, "Si1": -0.23, "Si2": -0.14, "Si3": -0.16, "Si4": -0.03, "Si5": -0.27, "Si6": -0.3, "Si7": 0.01, "Si8": -0.19, "Si9": -0.16}, "mean_basin_volumes_Å3": {"Ba": 25.8, "Au": 26.3, "Si": 19.6}}, "ground_state": {"method": "r²SCAN", "program": "our DFT code", "energy_above_hull_meV_per_atom": 25, "magnetic_order": "none"}, "run_times": {"this_property": ["Our DFT code, r²SCAN single point with Bader charges (54 atoms, 108 k-points): 81 s on 16 vCPUs (Intel Xeon)."]}}